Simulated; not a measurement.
{"formula": "PbF2", "space_group": "Fm-3m", "property": "the electronic and static permittivities, Born charges and optical vibrations at Γ", "method": {"name": "the dielectric response, starting from the crystal as relaxed in HSE06", "program": "our DFT code", "run_in": "HSE06", "as_run": ["Our DFT code calculated the response to a field and the vibrations at Γ by perturbation theory in HSE06, for the relaxed crystal."], "by_quantity": ["birefringence: HSE06, of the electrons alone, at long wavelengths; in size", "refractive index: HSE06, of the electrons alone, at long wavelengths"], "in_general": "Perturbation theory gives the electronic permittivity and, except in most magnets, the Born charges. Where it can't take the ground state's functional, another stands in. Harmonic vibrations give the ions' part. Against measurements, r²SCAN's electronic permittivity was typically 5% off (HSE06's 2%), at worst 31% high or 66% low, and the top frequency 3%. Across 120 crystals, r²SCAN's static permittivity was typically 4% off below 20, and 21% above. Our DFT code gives the electrons' response and force constants. A repeat uses VASP. Our own scripts take slopes where runs give only forces or Berry phases, impose symmetry and sum rules, find the modes, and apply Gonze and Lee's formulas."}, "notes": ["Our DFT code calculated the response to a field and the vibrations at Γ by perturbation theory in HSE06, for the relaxed crystal."], "structure": {"cell": {"a": 5.952}, "sites": [["Pb", "4a", 0, 0, 0], ["F", "8c", 0.25, 0.25, 0.25]], "relaxed_in": "HSE06", "starting_structure": "a measured one from the Crystallography Open Database"}, "values": {"electronic_permittivity": 3.02, "static_permittivity": 40.8, "refractive_index": 1.737, "birefringence": 0, "lowest_optical_vibration_at_Γ_in_cm⁻¹": 88, "highest_vibration_at_Γ_without_the_longitudinal_shift_in_cm⁻¹": 242, "highest_vibration_at_Γ_with_the_longitudinal_shift_in_cm⁻¹": 324}, "notes_on_the_results": {"notes": ["Electronic permittivity ε∞, with the ions held: 3.02. Well below the gap and above the vibrations, the mean gives a refractive index of 1.737.", "Born charges in e, as means over directions: Pb +3.18, F −1.59.", "Static permittivity, with the ions free and the cell held: 40.8. The ions' part comes from the vibration at 88 cm⁻¹, whose kinetic energy is 85% F and 15% Pb.", "Optical vibrations at Γ, without the longitudinal shift, in cm⁻¹: 88* (×3), 242 (×3). Those marked * are infrared-active. The lowest one's kinetic energy is 85% F and 15% Pb, and the highest one's 100% F. With the field that a long polar wave brings, the highest frequency in any direction is 324 cm⁻¹, and that vibration's kinetic energy is 85% F and 15% Pb."]}, "run_times": {"this_calculation": ["Our DFT code, HSE06 DFPT Γ-point phonons with their ground state (3 atoms, 6×6×6 k-mesh): 76 s on 16 vCPUs (Intel Xeon).", "Our DFT code, HSE06 single point (3 atoms, 4×4×4 k-mesh): 7 s on 16 vCPUs (Intel Xeon).", "Our DFT code, HSE06 DFPT permittivity and Born charges with their ground state (3 atoms, 4×4×4 k-mesh, 4×4×4 k-mesh for the field's response in a reduced basis, 3×3×3 k-mesh for the exact exchange in that response): 57 s on 16 vCPUs (Intel Xeon).", "Together these used 37 vCPU-minutes."]}}